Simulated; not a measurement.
{"formula": "Cs2PaI6", "space_group": "Fm-3m", "property": "relaxed structure and formation energy", "method": {"name": "r²SCAN+rVV10", "program": "dft", "known_error": "On compounds of Pa to Cm in our tests, with or without rVV10, it missed over 50 measured formation enthalpies by 0.07 to 0.08 eV per atom and 147 volumes by 2.2% on average. Its competing phases and elements may have used any of our builds. Put on one zero, their energies agreed within 0.13 meV per atom in nine of ten, but about one magnetic run in fifty ended in another state."}, "notes": ["The values with spin–orbit coupling rest on a further run, with no atom moved and the spins started along c. All the others leave it out. With Pa to Cm we haven't tested the coupling's effect on the formation energy against measurement, and it can differ much between functionals and between programs.", "The hull is built from a list of measured and predicted phases of these elements, in the same method. Most of those were relaxed by a learned potential and then loosely by DFT, which in a few left the potential's cell as it was.", "In our tests the cohesive energies of Th to Cm missed by up to 1 eV per atom.", "The formation energy is relative to bcc Cs, tetragonal Pa and solid I₂.", "Our list of phases has no other structure of this formula, so none was compared.", "Few compounds of Pa have been made, so a missing competing phase is likelier than usual.", "A partly filled 5f shell has several states in r²SCAN, and a calculation can end in one that is up to 0.1 eV per atom above the lowest, with another gap and another ranking of the magnetic orders.", "The moments on protactinium are the spins alone, without the orbital moment, which opposes the spin and is usually as large or larger. The real moments on protactinium, and their order, may be quite different, or they may vanish.", "Protactinium has no stable isotope, so this crystal is radioactive.", "Its gap is called direct or indirect in the zone of the magnetic cell, which is twice as large as the crystal's primitive cell and folds its bands. r²SCAN puts the filled 5f levels of protactinium too high and the empty ones too low, so the real gap may be much wider than r²SCAN's, as it was by 1.5 to 2 eV in our tests of three dioxides.", "With spin–orbit coupling a gap in r²SCAN+rVV10 is usually too narrow, so it needn't be nearer the real one than the gap without.", "r²SCAN+rVV10 can choose the wrong magnetic order, or give one to a crystal that really has none."], "caution": "Some of these results are doubtful; see the notes after them.", "structure": {"cell": {"a": 11.871}, "sites": [["Cs", "8c", 0.25, 0.25, 0.25], ["Pa", "4a", 0, 0, 0], ["I", "24e", 0.2545, 0, 0]], "relaxed_in": "r²SCAN+rVV10", "before_relaxation": {"source": "a calculated one from the Open Quantum Materials Database", "space_group": "I4/mmm", "cell": {"a": 8.734, "c": 11.967}, "sites": [["Cs", "4d", 0, 0.5, 0.25], ["Pa", "2a", 0, 0, 0], ["I", "4e", 0, 0, 0.2534], ["I", "8h", 0.2461, 0.2461, 0]]}}, "values": {"formation_energy_eV_per_atom": -1.514, "energy_above_hull_meV_per_atom": 0, "cohesive_energy_eV_per_atom": 3.42, "band_gap_eV": 1.14, "gap_is_direct": true, "least_direct_gap_eV": 1.14, "density_g_per_cm3": 5.0, "volume_Å3_per_atom": 46.46, "magnetic_order": "antiferromagnetic", "kind_of_order_is_decided_in_this_method": true, "net_moment_μB_per_formula_unit": 0.0, "formation_energy_with_spin_orbit_eV_per_atom": -1.502, "band_gap_with_spin_orbit_eV": 0.97, "dimensions_of_bonding": 3, "is_polar": false, "nearest_neighbours_Å": {"Pa–I": 3.02, "Cs–I": 4.2}, "neighbours": {"Cs": "12 I at 4.20 Å [CsI₁₂ cuboctahedron]", "Pa": "6 I at 3.02 Å [PaI₆ octahedron]", "I": "1 Pa at 3.02 Å and 4 Cs at 4.20 Å"}, "lowest_mixture_of_other_formulas": [{"formula": "PaI4", "space_group": "P2_1/c", "share_of_atoms": 0.556, "formation_energy_eV_per_atom": -1.122, "structure_is_by_analogy": true}, {"formula": "CsI", "space_group": "Pm-3m", "share_of_atoms": 0.444, "formation_energy_eV_per_atom": -1.802, "structure_is_from": "the Materials Project"}], "energy_above_that_mixture_meV_per_atom": -90}, "notes_on_the_results": {"notes": ["DFT reaches this structure both by itself and after a learned potential has taken the relaxation's first steps. No distortion of lower symmetry was looked for, except any that an order of spins or orbitals brings, so the crystal may be unstable against one.", "The crystal's relaxation began in space group I4/mmm with 9 atoms in the primitive cell, and ended within 0.03 Å of the higher symmetry of space group Fm-3m.", "The relaxed crystal is itself among the listed phases, one from OQMD.", "The spins lie 8.4 Å or more apart and hardly couple, so they would be paramagnetic at all but the lowest temperatures.", "Its band edges weren't searched for again with spin–orbit coupling, so its gap with that may be too wide."]}, "run_times": {"relaxation_and_ground_state": ["The learned potential PET-MAD, first guess at the structure, which DFT may not use (9 atoms): 18 s on 4 vCPUs (Intel Xeon).", "r²SCAN+rVV10 single point, 7 runs: from 10 s (9 atoms, 3×3×3 k-mesh, light settings) to 43 s (9 atoms, 3×3×3 k-mesh, spin-polarised) on 4 vCPUs (Intel Xeon), summing to 2.6 min.", "r²SCAN+rVV10 single point (18 atoms, 16 k-points, spin-polarised, light settings): 12 s on 16 vCPUs (Intel Xeon).", "r²SCAN+rVV10 relaxation, 6 runs (spin-polarised): from 6 s (9 atoms, 5×5×5 k-mesh, 2 steps) to 35 s (18 atoms, 64 k-points, 2 steps) on 16 vCPUs, summing to 99 s.", "r²SCAN+rVV10 relaxation (9 atoms, 16 k-points, spin-polarised, 5 steps): 25 s on 4 vCPUs (Intel Xeon).", "r²SCAN+rVV10 single point with band energies, 3 runs (18 atoms, spin-polarised): from 8 s (8 k-points, bands at 9 k-points) to 49 s (64 k-points, bands at 9 k-points) on 16 vCPUs, summing to 90 s.", "r²SCAN+rVV10+SOC single point with band energies (18 atoms, 8 k-points, bands at 9 k-points): 79 s on 16 vCPUs (Intel Xeon).", "Together these used 88 vCPU-minutes."]}}